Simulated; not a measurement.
{"formula": "RbTmO2", "space_group": "R-3m", "property": "point defect", "of": {"defect": "V on Tm's site"}, "method": {"name": "DD-RSH-CAM supercell at one k-point, with the atoms held where r²SCAN left them after a search in PBEsol, and corrected for its size", "program": "Our DFT code for the hybrid's energies, with VASP 6.6.1 for the search and the defect's orbitals, our DFT code for the band gap and the permittivities, and pydefect 0.10.1 for the correction", "known_error": "Only four levels of V to Ni in semiconductors were checked, which were 0.5 eV from measured ones on average and up to 1.2. Those checks against measurement, and any on this hybrid's levels in the notes, took its energies from VASP, and weren't repeated with our DFT code's, which are used here."}, "notes": ["Charges from +2 to −2 were calculated, in a supercell of 48 atoms whose images lie 9.6 Å apart. There, at one mean-value k-point, away from Γ, VASP relaxed 26 defect structures with PBEsol, and then, with r²SCAN, the best at each charge that the defect held. A relaxation stops, often at its first step in the second functional, once it is predicted to gain under 4 meV more in the first or 8 meV in the second, and that gain is counted. One that runs out of steps may have up to 50 meV left. The size correction (after Kumagai and Oba) uses a static permittivity of 9.8 to 15.9 by axis.", "Where V has a partly filled d or f shell, its levels are less sure, since its structures and spins come from semilocal functionals, and a hybrid too can misplace such a shell.", "Only the nearest neighbours are listed, so longer bonds may be left out.", "In our tests on nine oxides of Zn, Cd or main-group metals, DD-RSH-CAM's gap was always wider than the measured one, by 0.7 eV on average. So this gap may be too wide, and levels may lie nearer one edge or both than is given.", "The remaining notes are on the crystal's structure and ground state.", "Tm is calculated as trivalent, with its 4f electrons held in the core, so their moment and levels are left out. Its PAW file is pslibrary's, regenerated with an added f projector that was set by agreement with VASP.", "Tm's empty 4f level may really lie below the conduction band, and narrow the gap.", "The gap in r²SCAN is usually too narrow, unless a real 4f level lies inside it."], "caution": "Some of these results are doubtful; see the notes after them.", "structure": {"cell": {"a": 3.413, "c": 19.455}, "sites": [["Rb", "3a", 0, 0, 0], ["Tm", "3b", 0, 0, 0.5], ["O", "6c", 0, 0, 0.2244]], "relaxed_in": "r²SCAN", "starting_structure": "a measured one from the Crystallography Open Database"}, "values": {"host_band_gap_eV": 6.8, "stable_charges": [2, 1, 0, -1], "transition_levels": [{"charges": "+2/+1", "above_valence_band_eV": 1.79, "below_conduction_band_eV": 5.01}, {"charges": "+1/0", "above_valence_band_eV": 3.05, "below_conduction_band_eV": 3.75}, {"charges": "0/-1", "above_valence_band_eV": 4.91, "below_conduction_band_eV": 1.89}]}, "ground_state": {"method": "r²SCAN", "program": "our DFT code", "energy_above_hull_meV_per_atom": 0, "magnetic_order_without_4f_moments": "none"}, "notes_on_the_results": {"notes": ["VASP then ran DD-RSH-CAM on five of the defect's structures and on the perfect cell, with the atoms held. Those are the states that were stable in r²SCAN or might become so, with any other spin that lay lowest in PBEsol but that neither of the two could hold, and the hybrid hasn't tested any other charge. The valence-band top is the perfect cell's highest level, moved by r²SCAN's step from its k-point to the true top, and the gap of 6.8 eV is DD-RSH-CAM's by our DFT code. The 4f electrons of Tm are held in the core, so any band edge, level or trapping that they would bring is left out. DD-RSH-CAM's share of exact exchange falls from 100% at short range to 29% at long range, which is the inverse of the crystal's electronic permittivity, and is half way between at 0.3 Å. Our DFT code then ran each of VASP's DD-RSH-CAM supercells again, with its own PAW files, starting from VASP's spins, and sought no other spin. The hybrid's energies and forces, the potentials for its size corrections and the perfect cell's levels are all our DFT code's. VASP's runs give only the shapes and heights of the defect's orbitals, which decide whether a state counts, and the atoms' shares of the spin.", "As the Fermi level rises through the gap, the defect's charge goes from +2 to +1, then 0, then −1. (+2/+1) lies 1.79 eV above the valence-band top and 5.01 eV below the conduction-band bottom. (+1/0) lies 3.05 eV above the valence-band top and 3.75 eV below the conduction-band bottom. (0/−1) lies 4.91 eV above the valence-band top and 1.89 eV below the conduction-band bottom.", "Counting from the valence-band top, the study from r²SCAN's energies, in HSE06's gap of 5.2 eV, has (+2/+1) at 2.09 eV; (+1/0) at 2.86 eV; (0/−1) at 3.86 eV. That puts (+2/+1) 3.06 eV, (+1/0) 2.30 eV and (0/−1) 1.30 eV below HSE06's conduction-band bottom. That study's figures are by VASP.", "At a charge of +2, it has 6 O at 1.93 to 1.98 Å, where Tm had 6 O at 2.27 Å. At a charge of +1, with one unpaired electron and 92% of the atoms' spin on one V, it has 6 O at 1.94 to 2.11 Å, where Tm had 6 O at 2.27 Å. At a charge of 0, with two unpaired electrons and 98% of the atoms' spin on one V, it has 6 O at 2.10 to 2.24 Å, where Tm had 6 O at 2.27 Å. At a charge of −1, with three unpaired electrons and 99% of the atoms' spin on one V, it has 6 O at 2.28 Å, where Tm had 6 O at 2.27 Å.", "In DD-RSH-CAM some of the charge is in a band at a charge of −2, so that state is left out.", "At a charge of +2, DD-RSH-CAM leaves a force of 1.4 eV/Å, net of any in the perfect cell, on an atom, so that state might gain up to some tenths of an eV by relaxing.", "Another form of this crystal is 2 meV per atom lower, so this one may be unstable to a distortion that this supercell can't hold."]}, "run_times": {"this_property": ["Our DFT code, r²SCAN DFPT permittivity and Born charges with their ground state (4 atoms, 196 k-points, 256-point k-mesh for the field's response in a reduced basis, 672-point k-mesh for the sum of the electric susceptibility): 91 s on 4 vCPUs (AMD EPYC).", "Our DFT code, RPA@r²SCAN dielectric matrix at one q-point with its ground state (4 atoms, 16 k-points, 587 empty bands, 150 eV screening cutoff): 7 s on 4 vCPUs (Intel Xeon).", "Our DFT code, DD-RSH-CAM single point (4 atoms, 100 k-points): 10 s on 16 vCPUs (Intel Xeon).", "Our DFT code, DD-RSH-CAM's screened stand-in single point with band energies (4 atoms, 100 k-points, bands at 1 k-point): 16 s on 16 vCPUs (Intel Xeon).", "Our DFT code, r²SCAN single point (4 atoms, 196 k-points): 5 s on 4 vCPUs (Intel Xeon).", "Our DFT code, HSE06 single point with band energies (4 atoms, 100 k-points, bands at 1 k-point): 30 s on 16 vCPUs (Intel Xeon).", "Our DFT code, r²SCAN single point with band energies (4 atoms, 432 k-points, bands at 4 k-points): 6 s on 4 vCPUs (Intel Xeon).", "Our DFT code, r²SCAN DFPT Γ-point phonons, permittivity and Born charges with their ground state (4 atoms, 196 k-points, 256-point k-mesh for the field's response in a reduced basis, 672-point k-mesh for the sum of the electric susceptibility): 2.7 min on 4 vCPUs (Intel Xeon).", "pydefect, finite-size charge corrections, 32 runs: 2 to 4 s each on 4 vCPUs, summing to 78 s.", "Our DFT code, DD-RSH-CAM single point of a supercell, 6 runs (48 atoms, 1 k-point): from 1.7 min to 14 min (spin-polarised) on 4 vCPUs (Intel Xeon), summing to 50 min.", "Its runs, timed or not, include those on the perfect crystal, and the semilocal search for the defect's structures."]}}